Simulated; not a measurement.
{"formula": "C15H17N3O", "space_group": "P-1", "property": "relaxed structure and formation energy", "method": {"name": "r²SCAN+rVV10", "program": "dft", "known_error": "On molecular and organic crystals with hydrogen in our tests, none with a Hubbard U, it put 14 formation energies 0.1 eV per atom below their measured enthalpies, and made volumes 5% too small, on average. Its competing phases and elements may have used any of our builds. Put on one zero, their energies agreed within 0.13 meV per atom in nine of ten, but about one magnetic run in fifty ended in another state."}, "notes": ["The hull is built from a list of measured and predicted phases of these elements, in the same method. Most of those were relaxed by a learned potential and then loosely by DFT, which in a few left the potential's cell as it was.", "The formation energy leaves out zero-point energy, which matters with so much hydrogen, and in our tests those of compounds rich in N–H bonds lay 0.06 to 0.19 eV per atom below their measured enthalpies.", "The cohesive energy is relative to free atoms, and not to free molecules.", "An organic compound can lie far above the hull and still keep, since its bonds change only over high barriers.", "The groups are judged by their atoms' distances, and leave out bonds to metals.", "A label such as C1 counts that element's sites, in the structure's order.", "The formation energy is relative to graphite, H₂ molecules, O₂ molecules and N₂ molecules.", "Our list of phases has no other structure of this formula, so none was compared.", "In a crystal of molecules, the gap in r²SCAN+rVV10 was typically 35 to 45% narrower than by G₀W₀ in our tests."], "structure": {"cell": {"a": 6.767, "b": 6.984, "c": 14.645, "alpha": 81.01, "beta": 82.1, "gamma": 65.63}, "sites": [["C", "2i", 0.0147, 0.1785, 0.3565], ["C", "2i", 0.0638, 0.0677, 0.7178], ["C", "2i", 0.0631, 0.0454, 0.2867], ["C", "2i", 0.1427, 0.308, 0.3595], ["C", "2i", 0.1612, 0.8057, 0.5774], ["C", "2i", 0.2173, 0.6625, 0.5031], ["C", "2i", 0.2357, 0.0529, 0.6516], ["C", "2i", 0.2303, 0.5174, 0.8445], ["C", "2i", 0.2457, 0.3231, 0.8893], ["C", "2i", 0.2831, 0.9227, 0.5817], ["C", "2i", 0.3937, 0.5265, 0.7769], ["C", "2i", 0.4108, 0.8553, 0.1984], ["C", "2i", 0.4199, 0.1336, 0.8689], ["C", "2i", 0.427, 0.9272, 0.9159], ["C", "2i", 0.4308, 0.6557, 0.2443], ["H", "2i", 0.0289, 0.1635, 0.7743], ["H", "2i", 0.0527, 0.4728, 0.3319], ["H", "2i", 0.0822, 0.71, 0.4596], ["H", "2i", 0.0937, 0.6602, 0.8625], ["H", "2i", 0.1076, 0.0668, 0.9706], ["H", "2i", 0.1178, 0.3213, 0.9421], ["H", "2i", 0.1723, 0.3103, 0.4307], ["H", "2i", 0.2517, 0.4993, 0.5331], ["H", "2i", 0.2487, 0.1704, 0.187], ["H", "2i", 0.2992, 0.2487, 0.3191], ["H", "2i", 0.2998, 0.6332, 0.9786], ["H", "2i", 0.3351, 0.1393, 0.6562], ["H", "2i", 0.3103, 0.7055, 0.0777], ["H", "2i", 0.3055, 0.6461, 0.2969], ["H", "2i", 0.3593, 0.6645, 0.4585], ["H", "2i", 0.3846, 0.6773, 0.7412], ["H", "2i", 0.4193, 0.9069, 0.5306], ["O", "2i", 0.4174, 0.2449, 0.0946], ["N", "2i", 0.2262, 0.7527, 0.0198], ["N", "2i", 0.2341, 0.0351, 0.2183], ["N", "2i", 0.2488, 0.9353, 0.9732]], "relaxed_in": "r²SCAN+rVV10", "before_relaxation": {"source": "a measured one from the Crystallography Open Database", "space_group": "P-1", "cell": {"a": 6.909, "b": 6.961, "c": 14.946, "alpha": 81.56, "beta": 81.33, "gamma": 66.27}, "sites": [["C", "2i", 0.016, 0.1764, 0.3549], ["C", "2i", 0.0561, 0.067, 0.7224], ["C", "2i", 0.0649, 0.0483, 0.2843], ["C", "2i", 0.1429, 0.3056, 0.3606], ["C", "2i", 0.1576, 0.813, 0.5805], ["C", "2i", 0.2173, 0.674, 0.5044], ["C", "2i", 0.2243, 0.0582, 0.6578], ["C", "2i", 0.2348, 0.508, 0.8416], ["C", "2i", 0.25, 0.3165, 0.8869], ["C", "2i", 0.273, 0.9323, 0.5874], ["C", "2i", 0.3948, 0.5163, 0.7751], ["C", "2i", 0.4115, 0.8622, 0.1981], ["C", "2i", 0.4213, 0.1277, 0.8683], ["C", "2i", 0.4279, 0.9221, 0.9161], ["C", "2i", 0.4318, 0.6645, 0.2446], ["H", "2i", 0.0237, 0.1498, 0.7704], ["H", "2i", 0.0712, 0.4465, 0.3338], ["H", "2i", 0.0998, 0.7169, 0.4687], ["H", "2i", 0.1186, 0.6305, 0.8555], ["H", "2i", 0.13, 0.046, 0.9681], ["H", "2i", 0.1422, 0.3121, 0.9316], ["H", "2i", 0.1571, 0.3093, 0.4232], ["H", "2i", 0.2521, 0.5302, 0.5293], ["H", "2i", 0.256, 0.154, 0.189], ["H", "2i", 0.2813, 0.2434, 0.3285], ["H", "2i", 0.296, 0.633, 0.9835], ["H", "2i", 0.3043, 0.1364, 0.6615], ["H", "2i", 0.312, 0.705, 0.0667], ["H", "2i", 0.3258, 0.6562, 0.2896], ["H", "2i", 0.338, 0.6861, 0.4667], ["H", "2i", 0.3851, 0.6448, 0.7435], ["H", "2i", 0.3856, 0.9276, 0.5438], ["O", "2i", 0.4171, 0.2467, 0.0908], ["N", "2i", 0.2258, 0.7507, 0.0197], ["N", "2i", 0.2359, 0.0409, 0.2169], ["N", "2i", 0.2486, 0.9299, 0.9693]]}}, "values": {"formation_energy_eV_per_atom": -0.102, "energy_above_hull_meV_per_atom": 164, "cohesive_energy_eV_per_atom": 4.9, "band_gap_eV": 2.84, "gap_is_direct": false, "least_direct_gap_eV": 2.96, "density_g_per_cm3": 1.37, "volume_Å3_per_atom": 8.62, "magnetic_order": "none", "covalent_groups_of_non_metals_per_formula_unit": {"C15H17N3O": 1}, "dimensions_of_bonding": 0, "is_polar": false, "nearest_neighbours_Å": {"H–N": 1.02, "C–H": 1.08, "C–O": 1.24, "C–N": 1.36, "C–C": 1.38}, "neighbours": {"C1, C5 and C13": "3 C at 1.39 to 1.50 Å", "C2, C7, C8, C9, C10, C11 and C15": "1 H at 1.08 to 1.09 Å and 2 C at 1.38 to 1.41 Å (C–C–C 119 to 122°)", "C3 and C12": "2 C at 1.40 to 1.42 Å and 1 N at 1.37 to 1.41 Å", "C4 and C6": "3 H at 1.09 to 1.10 Å and 1 C at 1.50 Å", "C14": "1 O at 1.24 Å, 1 N at 1.36 Å and 1 C at 1.48 Å", "H1, H2, H3, H4, H6, H7, H8, H10, H12, H14, H15, H16 and H17": "1 C at 1.08 to 1.10 Å", "H5": "1 N at 1.02 Å, facing 1 N at 2.08 Å (N–H···N 158°)", "H9": "1 N at 1.02 Å, facing 1 O at 1.80 Å (N–H···O 138°)", "H11 and H13": "1 N at 1.02 Å", "O": "1 C at 1.24 Å", "N1": "2 H at 1.02 Å (106° apart) and 1 N at 1.41 Å", "N2": "1 H at 1.02 Å and 2 C at 1.37 and 1.41 Å (C–N–C 126°)", "N3": "1 H at 1.02 Å, 1 C at 1.36 Å and 1 N at 1.41 Å (C–N–N 122°)"}, "lowest_mixture_of_other_formulas": [{"formula": "C", "share_of_atoms": 0.375}, {"formula": "NH3", "space_group": "P2_13", "share_of_atoms": 0.222, "formation_energy_eV_per_atom": -0.365, "structure_is_from": "the Materials Project"}, {"formula": "CH4", "space_group": "I-43m", "share_of_atoms": 0.208, "formation_energy_eV_per_atom": -0.258, "structure_is_from": "the Materials Project"}, {"formula": "NH3·H2O", "space_group": "Pbca", "share_of_atoms": 0.194, "formation_energy_eV_per_atom": -0.675}], "energy_above_that_mixture_meV_per_atom": 164}, "measured": ["Measured at 100 K: a = 6.909 Å, b = 6.961 Å, c = 14.946 Å, α = 81.56°, β = 81.33° and γ = 66.27° (Fun et al., Acta Crystallographica E, 2012; COD 2235852). The relaxed volume is 4.2% smaller. In the measured cell, the relaxed fractional coordinates put every atom but H within 0.12 Å of its measured place, and every H within 0.29 Å. A measured place of H is often rough, above all where it was found with X-rays, which hardly see H and put it too near the atom that it is bonded to."], "notes_on_the_results": {"notes": ["DFT reaches this structure both by itself and after a learned potential has taken the relaxation's first steps. No distortion of lower symmetry was looked for, except any that an order of spins or orbitals brings, so the crystal may be unstable against one.", "The strongest bonds, judged by their lengths, form separate C₁₅H₁₇ON₃ groups, and the shortest contact between those is H–H at 2.06 Å. Between atoms other than H it is N–N at 3.05 Å.", "No moments survive from a start with parallel spins.", "The band gap is indirect, from the zone-boundary point k = (0, 0.5, 0.5) to the zone-boundary point k = (0.5, 0, 0). The least direct gap lies at the zone-boundary point k = (0.5, 0, 0). Here k is in the reciprocal axes of the conventional cell."]}, "run_times": {"relaxation_and_ground_state": ["The learned potential PET-MAD, first guess at the structure, which DFT may not use (72 atoms): 66 s on 4 vCPUs (AMD EPYC).", "r²SCAN+rVV10 single point, 2 runs (72 atoms, 18 k-points, spin-polarised): 20 s each on 16 vCPUs (Intel Xeon).", "r²SCAN+rVV10 relaxation, 3 runs (72 atoms): from 34 s (72 k-points, 2 steps) to 47 s (18 k-points, 16 steps) on 16 vCPUs (Intel Xeon), summing to 2.1 min.", "r²SCAN+rVV10 single point with band energies, 2 runs (72 atoms, 18 k-points): 13 s (bands at 14 k-points) and 55 s (bands at 54 k-points) on 16 vCPUs (Intel Xeon).", "Together these used 67 vCPU-minutes."]}}